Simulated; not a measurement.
{"formula": "MnPdAu4", "space_group": "C2/m", "property": "magnetic moments under pressure", "method": {"name": "r²SCAN, from cells of slightly less and more volume with the shape and atoms relaxed, at 0 K", "program": "dft", "known_error": "In our tests of r²SCAN on three strongly magnetic metals, the net moment's fall with pressure was within 12% of the measured one in two of them, but three times too small in YFe₂, and in 29 crystals whose d ln m/d ln V was 1 or more, another meta-GGA found no magnetic order in half, and typically differed by a factor of two in the rest."}, "notes": ["The values leave out spin–orbit coupling.", "The remaining notes are on the crystal's structure and ground state.", "r²SCAN can give a metal moments that are too large, or that the real one lacks, and can choose the wrong order."], "caution": "Some of these results are doubtful; see the notes after them.", "values": {"log_moment_slope_with_log_volume": 0.25, "hydrostatic_bulk_modulus_GPa": 140}, "structure": {"cell": {"a": 8.62, "b": 4.869, "c": 5.594, "beta": 120.32}, "sites": [["Mn", "2a", 0, 0, 0], ["Pd", "2c", 0, 0, 0.5], ["Au", "4i", 0.3296, 0, 0.4957], ["Au", "4i", 0.3325, 0, 0.9993]], "relaxed_in": "r²SCAN", "starting_structure": "a calculated one from the Alexandria database"}, "ground_state": {"method": "r²SCAN", "program": "dft", "energy_above_hull_meV_per_atom": 64, "magnetic_order": "antiferromagnetic", "kind_of_order_is_decided_in_this_method": false}, "notes_on_the_results": {"notes": ["With 2% less and more volume (steps of 0.02 in ln V), and the shape and atoms relaxed, in the same magnetic order, the pressure changes by +2.96 and −2.64 GPa, which is a bulk modulus of 140 GPa. Each 1% of volume changes a by 0.09%, b by 0.47% and c by 0.32%, and the angles too.", "The integral of the spin density's size, which is 0.80 μB per atom, changes by −0.52% when squeezed and by +0.50% when stretched, so d ln m/d ln V is 0.25.", "In this method a strain lowers the structure's energy, so it is mechanically unstable, and these results are for it with its symmetry kept.", "The remaining notes are on the crystal's structure and ground state.", "The magnetic order is undecided, since the lowest states are too close to rank with confidence."]}, "run_times": {"this_property": ["r²SCAN relaxation in a fixed cell, 9 runs (12 atoms, 480 k-points, spin-polarised): from 31 s (1 step) to 1.8 min (3 steps) on 16 vCPUs, summing to 8.3 min."]}}